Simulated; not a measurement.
{"formula": "BaIn4Te7", "space_group": "Pmn2_1", "property": "refractive index and optical absorption", "method": {"name": "r²SCAN+rVV10 by independent particles, moved to HSE06's gap, without excitons, local fields, phonons or spin–orbit coupling", "program": "dft", "known_error": "In our tests on 54 crystals with direct gaps over 1.2 eV, it missed the refractive index measured below the gap by 3% on average, while Abbe numbers were about a quarter too high, and absorption near the edge was often only half the measured."}, "notes": ["If p, d or f levels of Te form a band edge, spin–orbit coupling mixes them, which can brighten a weak or forbidden transition, though not one that parity forbids, and can shrink the spread between polarisations.", "The onsets share the error of HSE06's gap. In our tests on 150 semiconductors to which it gave 1 to 4 eV, HSE06 missed the measured gap by 0.3 eV on average, and was up to about 1 eV too narrow in ionic ones.", "The remaining notes are on the crystal's structure and ground state.", "Without spin–orbit coupling, a narrow gap in r²SCAN+rVV10 of a compound of Sb, Te, Hg or Tl can be too wide as well as too narrow.", "With spin–orbit coupling a gap in r²SCAN+rVV10 is usually too narrow, so it needn't be nearer the real one than the gap without."], "caution": "Some of these results are doubtful; see the notes after them.", "values": {"refractive_index_at_long_wavelengths": 2.88, "electronic_permittivity": 8.32, "refractive_index_at_589_nm": 3.48, "refractive_index_at_589_nm_by_polarisation": {"along a": 3.75, "along b": 3.47, "along c": 3.24}, "birefringence_at_long_wavelengths": 0.25, "birefringence_at_589_nm": 0.504, "abbe_number": null, "onset_of_direct_absorption_at_1_per_μm_eV": 1.76, "onset_above_band_gap_eV": 0.19, "onset_of_direct_absorption_at_10_per_μm_eV": 2.37, "direct_absorption_at_589_nm_per_μm": 6.2, "efficiency_of_an_ideal_solar_cell_0.5_μm_thick_by_direct_absorption_percent": 24.1}, "structure": {"cell": {"a": 17.36, "b": 7.34, "c": 6.999}, "sites": [["Ba", "2a", 0, 0.1164, 0], ["In", "4b", 0.1216, 0.6575, 0.3063], ["In", "4b", 0.25, 0.8256, 0.8152], ["Te", "2a", 0, 0.8678, 0.447], ["Te", "4b", 0.1064, 0.6917, 0.9112], ["Te", "4b", 0.1067, 0.2989, 0.4261], ["Te", "4b", 0.2322, 0.1991, 0.9113]], "relaxed_in": "r²SCAN+rVV10", "starting_structure": "a calculated one from the Alexandria database"}, "ground_state": {"method": "r²SCAN+rVV10", "program": "dft", "energy_above_hull_meV_per_atom": 45, "magnetic_order": "none"}, "notes_on_the_results": {"notes": ["Every transition is moved up by 0.38 eV, which makes the least direct gap 1.59 eV, as in HSE06. That is also its band gap, to within 0.02 eV.", "The transition across r²SCAN+rVV10's least direct gap, at Γ, is weak: its Kane energy 2|p|²/m is 0.11 eV, as a mean over polarisations (0.00 along a, 0.32 along b and 0.00 along c). The first transition at that point whose mean Kane energy is 1 eV or more lies 0.31 eV higher.", "Some polarisation reaches 1 per μm at 1.71 eV, and at 2.02 eV all of them do, a spread of 0.31 eV. By axis, it is first reached at 1.71 eV along a, 1.83 eV along b and 2.02 eV along c.", "Up to 9 eV, the mean ε₂, smoothed by 0.1 eV, has a peak of 12 at 4.2 eV.", "Light of 589 nm lies above the direct gap, so the index there is the real part of a complex one, which we haven't tested and which can change fast with the wavelength. The mean index rises by 0.3666 from 656 to 486 nm, for an Abbe number of 6.8, which doesn't count, since the crystal absorbs at or near those wavelengths.", "Sunlight (AM1.5G) offers 26.5 mA/cm² above the band gap of 1.57 eV, of which a film 500 nm thick on a mirror, with no reflection at its front, absorbs 20.7. With only the radiative loss of a perfect absorber with that gap, a film's efficiency would be 24.1%.", "Spin–orbit coupling, which is left out, narrows the least direct gap by 0.22 eV, and may move the onsets by as much. The absorption at 589 nm could then be much stronger.", "The remaining notes are on the crystal's structure and ground state.", "The ground state's band edges weren't searched for again with spin–orbit coupling, so its gap with that may be too wide."]}, "run_times": {"this_property": ["HSE06 single point with band energies (24 atoms, 12 k-points, bands at 8 k-points): 3.5 min on 32 vCPUs (Intel Xeon).", "r²SCAN+rVV10 single point with independent-particle optics (24 atoms, 18 k-points, 334 bands, k·p interpolation between the k-points): 11 min on 4 vCPUs (Intel Xeon Platinum 8375C).", "r²SCAN+rVV10 single point with independent-particle optics (24 atoms, 18 k-points, 1 k-point for the optics, 51 empty bands): 4.3 min on 4 vCPUs (Intel Xeon Platinum 8488C).", "Together these used 2.9 vCPU-hours."]}}